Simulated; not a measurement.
{"formula": "GeNbTe6", "space_group": "C2/m", "property": "plasma frequency and Fermi velocity", "method": {"name": "r²SCAN+rVV10", "program": "The DFT code and BoltzTraP2 26.3.1", "known_error": "In our tests on 28 metals, its plasma frequencies missed the measured ones by 13% in the median and were mostly too high, most of all in the magnets Fe and FeSn, at 1.7 and 2.6 times the measured."}, "notes": ["BoltzTraP2 interpolated the bands from 6848 irreducible k-points. The sums over the Fermi surface are at 300 K, without spin–orbit coupling. The plasma frequency is Drude's, unscreened. All electrons are taken to have one mean free path λ, which isn't calculated. Correlations that make electrons heavier are left out."], "structure": {"cell": {"a": 14.097, "b": 3.866, "c": 17.942, "beta": 106.97}, "sites": [["Ge", "4i", 0.2191, 0, 0.4082], ["Nb", "4i", 0.2276, 0, 0.2593], ["Te", "4i", 0.0771, 0, 0.1115], ["Te", "4i", 0.1297, 0, 0.651], ["Te", "4i", 0.1885, 0, 0.8222], ["Te", "4i", 0.33, 0, 0.9801], ["Te", "4i", 0.3795, 0, 0.5401], ["Te", "4i", 0.4247, 0, 0.7438]], "relaxed_in": "r²SCAN+rVV10", "starting_structure": "a calculated one from the Open Quantum Materials Database"}, "values": {"plasma_frequency_eV": 2.22, "rms_fermi_velocity_1e5_m_per_s": 3.58, "resistivity_times_mean_free_path_1e-16_ohm_m2": 39.4, "lowest_plasma_frequency_eV": 1.04, "highest_plasma_frequency_eV": 2.69, "resistivity_times_mean_free_path_along_best_axis_1e-16_ohm_m2": 28.1, "resistivity_times_mean_free_path_along_worst_axis_1e-16_ohm_m2": 122}, "ground_state": {"method": "r²SCAN+rVV10", "program": "dft", "energy_above_hull_meV_per_atom": 25, "magnetic_order": "none"}, "notes_on_the_results": {"notes": ["The plasma frequency is 2.69 eV along b, 2.54 at 3° from c and 1.04 at 3° from the normal to the bc plane, with a root mean square of 2.22. On their own k-mesh, these sums have 0.43 states per eV and atom at the Fermi level.", "The resistivity times λ is 28.1 × 10⁻¹⁶ Ω m² along b, 31.0 at 3° from c and 122 at 3° from the normal to the bc plane, with a harmonic mean of 39.4."]}, "run_times": {"this_property": ["r²SCAN+rVV10 single point with band energies, 17 runs (16 atoms, 108 k-points): from 16 s (bands at 48 k-points) to 4.4 min (bands at 1,236 k-points) on 16 vCPUs, summing to 27 min.", "BoltzTraP2, band interpolation and Boltzmann transport, 5 runs (16 atoms, 5 bands): from 2 s (48 irreducible k-points) to 30 s (2,472 irreducible k-points) on 4 vCPUs (AMD EPYC), summing to 41 s.", "BoltzTraP2, band interpolation and Boltzmann transport (16 atoms, 5 bands, 6,848 irreducible k-points): 2.0 min on 32 vCPUs (AMD EPYC).", "Together these used 8.3 vCPU-hours."]}}